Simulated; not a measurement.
{"formula": "Sn4GeTe5", "space_group": "R-3m", "property": "refractive index and optical absorption", "method": {"name": "r²SCAN+rVV10 by independent particles, moved to HSE06's gap, without excitons, local fields, phonons or spin–orbit coupling", "program": "dft"}, "notes": ["Coordinates of k are in the reciprocal axes of the conventional cell.", "The remaining notes are on the crystal's structure and ground state.", "The ground state's two gaps alone don't show whether spin–orbit coupling has inverted the bands."], "caution": "Some of these results are doubtful; see the notes after them.", "structure": {"cell": {"a": 4.417, "c": 54.267}, "sites": [["Sn", "6c", 0, 0, 0.2009], ["Sn", "6c", 0, 0, 0.3974], ["Ge", "3a", 0, 0, 0], ["Te", "3b", 0, 0, 0.5], ["Te", "6c", 0, 0, 0.0983], ["Te", "6c", 0, 0, 0.3034]], "relaxed_in": "r²SCAN+rVV10", "starting_structure": "a calculated one from the Alexandria database"}, "values": {"refractive_index_at_589_nm": null, "onset_of_direct_absorption_at_1_per_μm_eV": null}, "ground_state": {"method": "r²SCAN+rVV10", "program": "dft", "energy_above_hull_meV_per_atom": 14, "magnetic_order": "none"}, "notes_on_the_results": {"notes": ["The unshifted direct gap is under 0.15 eV. The dipoles grow as one over that gap, and a shift doesn't shrink them, so the absorption near the edge can be far too high. So none of the figures in these notes is given as a value.", "Optical spectrum by independent particles, in the DFT code with r²SCAN+rVV10, without excitons, local fields, phonons or spin–orbit coupling. Every transition is moved up by 0.13 eV, which makes the least direct gap 0.19 eV, as in HSE06. That is also its band gap.", "The transition across r²SCAN+rVV10's least direct gap, at the zone-boundary point k = (0, 0, 1.5), is weak: its Kane energy 2|p|²/m is 0.70 eV, as a mean over polarisations (0.00 across c and 2.1 along c). The first one at that point whose mean Kane energy is 1 eV or more lies 0.06 eV higher.", "Averaged over polarisations, absorption reaches 1 per μm (10⁴ cm⁻¹) at 0.34 eV, which is 0.15 eV above the band gap of 0.19 eV, and 10 per μm at 0.73 eV. At 589 nm (2.10 eV) it is 138 per μm.", "The polarisations' onsets lie close together: their spread, from where one reaches 1 per μm to where all do, is 0.04 eV.", "Up to 7 eV, the mean ε₂, smoothed by 0.1 eV, has a peak of 90 at 1.8 eV.", "With the ions held, the mean permittivity is 57.50 in the static limit, for a long-wave index of 7.58 and a birefringence of 0.062. At 589 nm the mean refractive index is 2.85 (2.87 across c and 2.82 along c), with a birefringence of 0.044. That photon's energy lies above the direct gap, so the index there is the real part of a complex one, and can change fast with the wavelength. The mean index doesn't rise from 656 nm to 486, where it is 5.31 and 3.14, so it has no Abbe number.", "Sunlight (AM1.5G) offers 69.0 mA/cm² above the band gap of 0.19 eV, of which a film 500 nm thick on a mirror, with no reflection at its front, absorbs 68.3. With only the radiative loss of a perfect absorber with that gap, the film's efficiency would be 1.2%.", "The shift exceeds the gap that it corrects, so the strength of the absorption near the edge is uncertain. If p, d or f levels of Te form a band edge, spin–orbit coupling mixes them, which can brighten a weak or forbidden transition, though not one that parity forbids.", "The remaining notes are on the crystal's structure and ground state.", "In r²SCAN+rVV10, a gap as narrow as this crystal's is often half the real one, or less."], "on_the_method": {"known_error": "Our tests don't cover a spectrum that fails its checks."}}, "run_times": {"this_property": ["HSE06 single point with band energies, 4 runs (10 atoms, 64 k-points): from 30 s (bands at 3 k-points) to 44 s (bands at 5 k-points) on 16 vCPUs (AMD EPYC), summing to 2.4 min.", "r²SCAN+rVV10 single point with independent-particle optics (10 atoms, 128 k-points, 129 bands, k·p interpolation between the k-points): 75 s on 4 vCPUs (AMD EPYC).", "r²SCAN+rVV10 single point with independent-particle optics (10 atoms, 128 k-points, 1 k-point for the optics, 14 empty bands): 29 s on 4 vCPUs (AMD EPYC).", "Together these used 45 vCPU-minutes."]}}